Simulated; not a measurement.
{"material": "amorphous Hf₇₅Si₁₃Ge₁₂ oxide", "nominal_atomic_percent": {"Ge": 4.0, "Hf": 25.0, "O": 66.67, "Si": 4.33}, "how_its_cells_were_made": "The learned potential PET-MAD-S 1.6 cooled 6 melts of about 100 atoms (starting temperature 4200 to 4400 K) at 93 to 97 K/ps, with its pressure corrected to DFT's, to 45% of their starting temperature, and then to 300 K in a few ps. VASP, in r²SCAN+rVV10 without spin, then relaxed each glass's atoms and volume at 0 K. Springs kept the hot anions from pairing. So fast a quench leaves more disorder than a real glass has, and the composition may really crystallise or unmix.", "cell": "Number 5 of 6. One cell's values scatter about the glass's.", "atoms_in_the_cell": {"Ge": 4, "Hf": 25, "O": 68, "Si": 5}, "structure": {"method": "A learned potential's quench, last relaxed in r²SCAN+rVV10 by our DFT code.", "cubic_cell_side_angstrom": 10.939, "positions_angstrom": {"Ge": [[7.55, 9.91, 10.6], [0.23, 6.09, 6.01], [3.68, 8.33, 8.31], [10.08, 10.26, 5.98]], "Hf": [[7.28, 8.45, 7.49], [6.83, 9.49, 4.02], [4.47, 5.83, 9.71], [7.53, 6.84, 1.77], [6.06, 2.35, 4.51], [3.71, 0.66, 2.71], [7.89, 1.27, 7.76], [9.62, 2.89, 5.19], [5.03, 3.14, 8.08], [5.07, 0.25, 6.47], [10.74, 3.25, 8.21], [5.0, 8.83, 1.36], [0.85, 2.39, 2.78], [8.54, 3.77, 2.28], [3.32, 4.64, 5.01], [2.07, 7.24, 3.19], [1.57, 0.1, 8.32], [4.15, 0.37, 10.21], [10.17, 8.04, 8.79], [2.49, 3.32, 0.04], [8.26, 2.4, 10.48], [2.04, 1.36, 5.5], [6.37, 6.12, 4.69], [7.83, 4.88, 7.89], [10.62, 5.04, 0.01]], "O": [[2.92, 8.63, 4.2], [0.77, 10.63, 6.38], [5.3, 6.44, 0.64], [9.62, 1.75, 8.99], [10.21, 3.78, 3.41], [7.94, 2.78, 4.06], [7.43, 5.13, 5.98], [7.23, 5.27, 3.05], [8.98, 10.37, 0.62], [5.41, 2.1, 2.57], [2.61, 2.02, 1.65], [5.27, 10.12, 2.85], [10.23, 9.36, 4.49], [4.92, 2.02, 0.08], [7.51, 0.61, 9.77], [9.67, 3.29, 0.64], [8.21, 8.86, 9.38], [6.9, 3.68, 0.74], [4.44, 6.68, 5.35], [8.03, 1.67, 1.52], [0.97, 3.92, 9.69], [3.04, 6.94, 9.07], [5.24, 4.26, 4.53], [8.51, 7.89, 3.14], [7.06, 8.56, 0.89], [10.63, 6.9, 10.32], [3.68, 3.65, 6.69], [2.01, 0.51, 3.64], [4.85, 1.16, 8.42], [10.85, 4.37, 6.34], [9.92, 6.69, 4.95], [6.49, 0.35, 4.88], [4.41, 4.17, 1.38], [1.72, 6.11, 5.0], [9.11, 0.82, 6.11], [8.37, 6.79, 8.03], [5.67, 9.95, 10.59], [9.03, 5.62, 1.27], [5.85, 5.12, 8.38], [1.05, 4.01, 1.35], [7.08, 2.97, 8.86], [8.84, 3.15, 7.06], [5.41, 7.95, 8.35], [3.37, 7.54, 1.64], [6.8, 10.46, 7.41], [3.58, 10.38, 1.06], [7.13, 7.95, 5.51], [1.11, 1.99, 7.41], [4.17, 1.34, 4.82], [3.85, 3.93, 9.49], [0.16, 1.77, 4.73], [5.01, 9.33, 5.59], [2.21, 3.18, 4.32], [10.45, 1.02, 2.2], [8.25, 10.54, 3.13], [0.31, 6.95, 7.47], [0.2, 7.57, 2.79], [9.35, 4.48, 9.32], [3.08, 0.22, 6.84], [6.23, 2.16, 6.57], [5.95, 7.64, 3.06], [9.25, 9.16, 7.05], [2.9, 8.32, 6.76], [3.28, 5.58, 3.01], [3.2, 9.82, 9.08], [2.88, 5.5, 0.21], [2.35, 1.34, 9.87], [0.34, 9.67, 8.96]], "Si": [[3.88, 5.82, 1.47], [9.96, 7.9, 3.85], [8.99, 0.38, 1.94], [5.5, 3.01, 1.21], [3.84, 8.22, 5.46]]}}, "density": {"method": "The volume that VASP's r²SCAN+rVV10 gave after the learned potential's quench.", "known_error": "It was 4% from the measured density (root mean square) in 45 oxide glasses and dense films.", "g_per_cm3": 7.59}, "thermal_conductivity": {"method": "Calculated by the harmonic theory of Allen and Feldman, in r²SCAN+rVV10 without spin, by our plane-wave PAW DFT code. That relaxed the cell's atoms again at its volume, to 0.003 eV/Å, and found its force constants by perturbation theory, at 500 eV and Γ. They were interpolated to 4×4×4 wavevectors, with the long-ranged forces of the Born charges. A mode's diffusivity sums its couplings to the others by the heat flux, and we gave that sum's delta function a Gaussian's standard deviation of 1.2 meV, which is four spacings of the lower half of the modes. The modes have Bose–Einstein statistics, and the structure is frozen at every temperature. Anharmonicity, the long free paths of sound waves, any electrons' heat and a film's interfaces are left out.", "known_error": "It usually reads low, and it failed its check on films. For about 55 bulk oxide glasses at room temperature, it gave a median 0.8 of the measured value, and 0.65 to 1.1 for eight in ten. About a quarter of those were measured as diffusivities, which we multiplied by our own heat capacities. For 19 oxide and nitride films the median was 0.8 too, but that range was 0.5 to 1.6, and it predicted the changes between one laboratory's films no better than assuming none. In–Zn and In–Ga–Zn oxides read 0.45 to 0.75, and no oxide of Hf or Zr could be checked. Other temperatures are nearly unchecked, and the cold values can be much lower still, as Si₃N₄'s was at 100 K.", "at_300_k_w_per_m_k": 0.706, "along_x_y_and_z_at_300_k_w_per_m_k": [0.649, 0.707, 0.763], "by_temperature_w_per_m_k": {"100 K": 0.357, "150 K": 0.485, "200 K": 0.582, "250 K": 0.654, "300 K": 0.706, "400 K": 0.774, "500 K": 0.813, "600 K": 0.836}}, "dielectric_response": {"method": "Perturbation theory in r²SCAN+rVV10 by our DFT code, on a shifted 2×2×2 mesh, with the ions' part from the harmonic modes at Γ. One soft mode can dominate that part in a cell.", "known_error": "These weren't themselves checked against measurements. In 356 oxide cells both constants were a median 2% above those of a method in VASP, whose static constant erred by about 25% against measured oxides. That one was 1.6 to 1.8 times too high for five of nine films with much La or Zr, and only 0.4 to 0.6 of the four highest measured constants, those of Nb₂O₅, SrTa₂O₆, LaLuO₃ and a bismuth borate.", "electronic_dielectric_constant": 3.8, "static_dielectric_constant": 14.1, "mean_born_charges_e": {"Ge": 3.67, "Hf": 4.87, "O": -2.27, "Si": 3.55}}, "run_times": ["r²SCAN+rVV10 relaxation, perturbation theory with a field and Allen–Feldman sums in our DFT code (102 atoms): 886 s on 16 vCPUs (AMD EPYC)."]}